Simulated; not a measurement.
{"formula": "CaAu4Si2", "space_group": "Cmmm", "property": "surface energy and work function", "of": {"face": "(1 1 0)", "termination": "half a plane of Ca, with Au at 0.72 Å beneath it as cut"}, "method": {"name": "r²SCAN on a slab", "program": "dft", "known_error": "In our r²SCAN tests, work functions were 0.2 eV too low on average and up to 0.7 (37 faces of 16 crystals), and five elements' mean surface energies within 21% of measurement; compounds' are untested."}, "notes": ["The surface stress is rough: in our test on one face of a metal, it went from 0.8 to 1.9 N/m with the mesh and the thickness.", "The cut leaves half of one plane on each side, and a face that ends in a whole plane can have very different values.", "The cut breaks 19.2 Au–Au (2.99 to 3.11 Å), 12.8 Ca–Au (3.17 to 3.22 Å), 12.8 Ca–Si (3.33 Å) and 6.4 Au–Si (2.47 Å) bonds per nm², for the two new faces together.", "The slab is bare and stoichiometric. A learned potential (PET-OMat) chose its cut and starting positions, from which r²SCAN relaxed it, with its middle held. A reconstruction may have been missed, and no other thickness was tried.", "The values leave out spin–orbit coupling."], "caution": "Some of these results are doubtful; see the notes after them.", "structure": {"cell": {"a": 4.378, "b": 13.425, "c": 4.427}, "sites": [["Ca", "2a", 0, 0, 0], ["Au", "4i", 0, 0.3294, 0], ["Au", "4j", 0, 0.174, 0.5], ["Si", "4j", 0, 0.4118, 0.5]], "relaxed_in": "r²SCAN", "starting_structure": "a calculated one, made by putting other elements into a structure from the Materials Project or the Crystallography Open Database and relaxing it with the learned potential PET-OMat", "slab": {"atoms": 56, "thickness_A": 16.6, "surface_cell": {"a": 4.43, "b": 14.12, "gamma": 90.0}}}, "values": {"surface_energy_J_per_m2": 0.98, "work_function_eV": 3.75, "tensile_surface_stress_averaged_over_directions_N_per_m": 1.5, "outer_atoms_move_out_from_slab_middle_A": {"Ca": -0.2}}, "ground_state": {"method": "r²SCAN", "program": "dft", "energy_above_hull_meV_per_atom": 0, "magnetic_order": "none"}, "notes_on_the_results": {"notes": ["Relaxing moves Au atoms by up to 1.1 Å, so the values are of a face that has rearranged, and may no longer end as it was cut.", "The final run, on a finer mesh than the relaxation's, leaves forces of up to 0.08 eV/Å, so the moves are rough.", "Another cut of this face gives 0.98 J/m², as the mean of its two sides."]}, "run_times": {"this_property": ["The learned potential PET-OMat, first guess at the structure, which DFT may not use (7 atoms): 10 s on 4 vCPUs (AMD EPYC).", "The learned potential PET-OMat, screening and relaxations of candidate slabs, 3 runs (at most 112 atoms): from 54 s (1 face) to 7.3 min (13 faces) on 16 vCPUs (AMD EPYC), summing to 9.4 min.", "r²SCAN relaxation in a fixed cell, 5 runs (cell with vacuum): from 47 s (42 atoms, 45 k-points, 5 steps) to 2.5 min (56 atoms, 27 k-points, 5 steps) on 16 vCPUs, summing to 6.7 min.", "r²SCAN single point, 10 runs: from 15 s (14 atoms, 975 k-points) to 2.8 min (56 atoms, 65 k-points, cell with vacuum) on 16 vCPUs, summing to 9.1 min.", "Together these used 6.7 vCPU-hours.", "These runs were for 5 cuts of its faces together."]}}